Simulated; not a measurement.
{"material": "amorphous Zr₀.₉La₀.₁O₁.₉₅ on SiGe", "family": "amorphous insulators on silicon, germanium and other cubic channels", "design": {"channel": "SiGe", "host": "Zr", "guest": "La", "share": 0.1, "nitrogen": 0}, "what": "one periodic stack of amorphous Zr₀.₉La₀.₁O₁.₉₅ and SiGe(001), with two interfaces", "formula": "La4Zr35Ge44O92Si44", "method": "A stack is periodic, with two abrupt interfaces on SiGe(001), and has no native oxide, interlayer, hydrogen or fixed charge. The insulator has just enough extra anions to take the electrons of the faces' cut bonds. The channel is an unstrained, ordered cell of eight atoms, and not a random alloy. The insulator was melted and quenched between the faces by the learned potential PET-MAD, with every mass set to 25 u, under restraints that keep the channel whole, its back bonds free of anions, the anions apart and the film unpolarised. Then r²SCAN relaxed it for up to about eight steps at one k-point, with the channel's inner planes held, and lined up the two sides by the potentials at their atoms. The insulator's edges are medians over 6 cells of the glass alone, which PET-MAD quenched and r²SCAN relaxed. They are from PBE0 with 1/ε∞ of exact exchange, in one snapshot of PET-MAD's zero-point and 300 K vibrations. The channel's edges are HSE06's at r²SCAN's lattice, with the valence edge raised as spin–orbit coupling raises r²SCAN's. The code is our DFT code, but for the channel's lattice and spin–orbit shift and the glass's ε∞, which are VASP's.", "check_against_measurements": {"summary": "This method failed its check, against internal photoemission from one group on 12 channels and photoemission from seven groups on silicon. Between channels, a change in the insulator's conduction edge over the channel's valence edge was 0.68 eV off (root mean square), where 0.5 was allowed and predicting no change gives 0.70. A change of insulator was 0.69 eV off for electrons, against 0.64, and 0.87 for holes, against 0.92. Without silica, both were about twice as far off as predicting no change. Against internal photoemission, the conduction edges of insulators other than silica lay 0.5 eV too low on silicon, on average, and 0.5 eV too high on germanium. Barriers for holes were 0.7 eV too high on average, and Al₂O₃'s and HfO₂'s on silicon 0.9 to 2.3 eV too high. Nine of the alloy channels weren't compared, SiGe among them. The channel's gap, which the barrier for electrons subtracts, is unchecked, as are the density, the permittivity and the bonds.", "properties": {}}, "caveats": ["The potential feels no long-range field, and it sets where the ions near the interface end up, and so the interface's dipole. Melting eight pairs again in r²SCAN moved their mean barriers by up to 0.7 eV, and the standard errors leave that out.", "A stack has a gap if r²SCAN gives it over 0.3 eV at its one k-point. The others are averaged in, and the mean is unsound if they are the majority.", "By our own rule, a cell is partly crystallised if its cations' strongest Bragg peak is over half a perfect crystal's. Glassy ones have 0.15 to 0.4 of it, and some lie between.", "The hybrid's gaps of these glasses can miss those of real films by about 2 eV either way. Silica's is 9.9 eV against a measured 8.9 (Afanas'ev and Stesmans, 2000)."], "this_stack": {"electron_barrier_ev": 1.566, "hole_barrier_ev": 3.113, "r2scan_gap_at_one_k_point_ev": 1.11}, "mean_of_all_stacks": {"electron_barrier_ev": 1.502, "hole_barrier_ev": 3.181, "percent_with_a_gap": 100.0}, "partly_crystallised": false, "strongest_bragg_peak_of_the_cations": 0.361, "mean_atom_of_the_channel_faces": {"bonds_to_insulator_anions": 2.0, "bonds_to_insulator_cations": 0.0, "bonds_along_the_face": 0.0, "share_with_under_four_bonds": 0.0}, "largest_force_left_ev_angstrom": 0.047, "quench_ps": 13.8, "structure_from_learned_potential": {"lattice_angstrom": [[11.106, 0.0, 0.0], [0.0, 11.106, 0.0], [0.0, 0.0, 30.879]], "sites_fractional": [["Si", 0.0336, 0.0168, 0.4555], ["Ge", 0.2519, 0.2222, 0.4489], ["Si", 0.035, 0.5246, 0.4572], ["Ge", 0.23, 0.7439, 0.4423], ["Si", 0.53, 0.0175, 0.4524], ["Ge", 0.7371, 0.2367, 0.4435], ["Si", 0.5094, 0.5195, 0.4523], ["Ge", 0.7181, 0.7306, 0.4557], ["Si", 0.1278, 0.3769, 0.41], ["Ge", 0.3877, 0.1119, 0.4036], ["Si", 0.1094, 0.8788, 0.4019], ["Ge", 0.3828, 0.6275, 0.404], ["Si", 0.6138, 0.3804, 0.4053], ["Ge", 0.8891, 0.1187, 0.4076], ["Si", 0.6203, 0.8714, 0.4065], ["Ge", 0.8801, 0.6219, 0.4124], ["Si", 0.007, 0.2515, 0.3623], ["Ge", 0.2461, 0.9979, 0.3595], ["Si", 0.9934, 0.7458, 0.3607], ["Ge", 0.2487, 0.4997, 0.3614], ["Si", 0.502, 0.2495, 0.3598], ["Ge", 0.7507, 0.9986, 0.362], ["Si", 0.503, 0.7524, 0.3593], ["Ge", 0.7488, 0.5026, 0.3626], ["Si", 0.1223, 0.125, 0.3147], ["Ge", 0.3778, 0.375, 0.3147], ["Si", 0.1223, 0.625, 0.3147], ["Ge", 0.3778, 0.875, 0.3147], ["Si", 0.6223, 0.125, 0.3147], ["Ge", 0.8778, 0.375, 0.3147], ["Si", 0.6223, 0.625, 0.3147], ["Ge", 0.8778, 0.875, 0.3147], ["Si", 0.0027, 0.0, 0.2698], ["Ge", 0.2472, 0.25, 0.2698], ["Si", 0.0027, 0.5, 0.2698], ["Ge", 0.2472, 0.75, 0.2698], ["Si", 0.5027, 0.0, 0.2698], ["Ge", 0.7472, 0.25, 0.2698], ["Si", 0.5027, 0.5, 0.2698], ["Ge", 0.7472, 0.75, 0.2698], ["Si", 0.1223, 0.375, 0.2248], ["Ge", 0.3778, 0.125, 0.2248], ["Si", 0.1223, 0.875, 0.2248], ["Ge", 0.3778, 0.625, 0.2248], ["Si", 0.6223, 0.375, 0.2248], ["Ge", 0.8778, 0.125, 0.2248], ["Si", 0.6223, 0.875, 0.2248], ["Ge", 0.8778, 0.625, 0.2248], ["Si", 0.0027, 0.25, 0.1798], ["Ge", 0.2472, 0.0, 0.1798], ["Si", 0.0027, 0.75, 0.1798], ["Ge", 0.2472, 0.5, 0.1798], ["Si", 0.5027, 0.25, 0.1798], ["Ge", 0.7472, 0.0, 0.1798], ["Si", 0.5027, 0.75, 0.1798], ["Ge", 0.7472, 0.5, 0.1798], ["Si", 0.1223, 0.125, 0.1349], ["Ge", 0.3778, 0.375, 0.1349], ["Si", 0.1223, 0.625, 0.1349], ["Ge", 0.3778, 0.875, 0.1349], ["Si", 0.6223, 0.125, 0.1349], ["Ge", 0.8778, 0.375, 0.1349], ["Si", 0.6223, 0.625, 0.1349], ["Ge", 0.8778, 0.875, 0.1349], ["Si", 0.9964, 0.005, 0.0893], ["Ge", 0.2438, 0.2591, 0.0876], ["Si", 0.006, 0.5009, 0.0875], ["Ge", 0.2514, 0.7487, 0.0898], ["Si", 0.4994, 0.0007, 0.0903], ["Ge", 0.7515, 0.2487, 0.0886], ["Si", 0.499, 0.5033, 0.0884], ["Ge", 0.7465, 0.7537, 0.0897], ["Si", 0.1247, 0.3853, 0.0363], ["Ge", 0.3835, 0.1354, 0.047], ["Si", 0.1206, 0.8757, 0.0498], ["Ge", 0.3839, 0.636, 0.0397], ["Si", 0.6246, 0.3773, 0.0464], ["Ge", 0.8844, 0.1341, 0.0387], ["Si", 0.6162, 0.876, 0.0446], ["Ge", 0.889, 0.6397, 0.0463], ["Si", 0.0339, 0.2339, 0.99], ["Ge", 0.2344, 0.0178, 0.0094], ["Si", 0.0155, 0.7577, 0.9991], ["Ge", 0.2314, 0.5524, 0.9883], ["Si", 0.5195, 0.2427, 0.0013], ["Ge", 0.7193, 0.0248, 0.0015], ["Si", 0.5398, 0.7261, 0.9945], ["Ge", 0.751, 0.5165, 0.0065], ["O", 0.2994, 0.7592, 0.8747], ["O", 0.6173, 0.1441, 0.9848], ["Zr", 0.9427, 0.9289, 0.9074], ["O", 0.5435, 0.6876, 0.7305], ["Zr", 0.4066, 0.6785, 0.6024], ["Zr", 0.7478, 0.4326, 0.8116], ["O", 0.8281, 0.4681, 0.9593], ["O", 0.7791, 0.2698, 0.7816], ["O", 0.049, 0.5681, 0.7091], ["O", 0.259, 0.6376, 0.6481], ["Zr", 0.1698, 0.2169, 0.6082], ["Zr", 0.1562, 0.2479, 0.8846], ["O", 0.7873, 0.2751, 0.495], ["Zr", 0.7605, 0.1491, 0.8481], ["Zr", 0.8525, 0.7417, 0.833], ["O", 0.2647, 0.98, 0.6869], ["Zr", 0.3709, 0.6491, 0.7023], ["O", 0.7249, 0.9536, 0.951], ["O", 0.442, 0.2192, 0.7598], ["Zr", 0.7707, 0.9854, 0.7504], ["O", 0.5008, 0.7619, 0.558], ["O", 0.134, 0.6302, 0.4667], ["Zr", 0.9186, 0.0068, 0.5703], ["O", 0.9417, 0.6092, 0.8788], ["O", 0.3051, 0.3439, 0.8546], ["O", 0.4258, 0.6288, 0.8184], ["O", 0.9919, 0.1641, 0.5781], ["O", 0.6756, 0.853, 0.6145], ["O", 0.8608, 0.0139, 0.6325], ["Zr", 0.1817, 0.9018, 0.5386], ["Zr", 0.4255, 0.116, 0.5503], ["O", 0.3079, 0.1576, 0.8997], ["O", 0.5393, 0.0334, 0.5902], ["O", 0.2557, 0.6632, 0.7523], ["O", 0.6551, 0.0061, 0.8544], ["O", 0.5739, 0.2281, 0.8618], ["O", 0.8818, 0.0819, 0.7988], ["Zr", 0.5741, 0.7228, 0.7941], ["La", 0.4616, 0.0672, 0.8259], ["O", 0.8058, 0.3469, 0.8669], ["O", 0.8006, 0.8239, 0.8877], ["O", 0.5801, 0.7479, 0.8636], ["Zr", 0.9018, 0.1942, 0.6535], ["O", 0.7843, 0.1286, 0.7037], ["Zr", 0.6198, 0.2452, 0.7381], ["O", 0.0707, 0.1127, 0.6575], ["O", 0.6287, 0.1227, 0.4579], ["O", 0.9513, 0.685, 0.7768], ["O", 0.097, 0.6514, 0.9734], ["O", 0.7281, 0.8083, 0.5061], ["O", 0.1676, 0.3552, 0.5599], ["O", 0.2847, 0.5772, 0.9324], ["O", 0.5281, 0.5981, 0.6456], ["O", 0.0139, 0.9624, 0.5048], ["O", 0.9918, 0.473, 0.5029], ["Zr", 0.989, 0.4301, 0.5667], ["Zr", 0.4463, 0.6457, 0.8887], ["Zr", 0.6217, 0.8867, 0.5508], ["O", 0.506, 0.4801, 0.8892], ["O", 0.6213, 0.07, 0.7714], ["O", 0.3306, 0.2249, 0.5005], ["Zr", 0.9404, 0.7291, 0.7127], ["O", 0.8198, 0.3856, 0.5718], ["La", 0.4433, 0.9838, 0.7148], ["O", 0.7242, 0.6105, 0.8138], ["O", 0.9752, 0.8809, 0.8381], ["O", 0.5393, 0.2699, 0.5468], ["O", 0.1, 0.4388, 0.8941], ["O", 0.2583, 0.9681, 0.8317], ["O", 0.1509, 0.8849, 0.768], ["Zr", 0.6296, 0.7429, 0.6681], ["O", 0.4966, 0.9866, 0.5038], ["O", 0.1318, 0.1258, 0.9846], ["Zr", 0.7194, 0.2456, 0.5535], ["O", 0.613, 0.611, 0.4696], ["O", 0.2395, 0.3114, 0.6596], ["O", 0.0081, 0.2774, 0.9401], ["O", 0.391, 0.5036, 0.5839], ["La", 0.3782, 0.4081, 0.7833], ["O", 0.9634, 0.2981, 0.7086], ["Zr", 0.1018, 0.9799, 0.7052], ["O", 0.9238, 0.9066, 0.7269], ["Zr", 0.6165, 0.8926, 0.9033], ["O", 0.8638, 0.0915, 0.8927], ["O", 0.7918, 0.682, 0.686], ["O", 0.7326, 0.8331, 0.7894], ["Zr", 0.9211, 0.4378, 0.9069], ["O", 0.6411, 0.6227, 0.9875], ["O", 0.1406, 0.1133, 0.4644], ["Zr", 0.4471, 0.3107, 0.8959], ["O", 0.4487, 0.9588, 0.892], ["O", 0.5452, 0.1325, 0.6789], ["O", 0.0207, 0.3419, 0.6304], ["O", 0.0651, 0.8063, 0.672], ["O", 0.0766, 0.2159, 0.8278], ["O", 0.7369, 0.2051, 0.6203], ["Zr", 0.1145, 0.7206, 0.6177], ["O", 0.0198, 0.5849, 0.5968], ["Zr", 0.277, 0.7822, 0.8048], ["Zr", 0.6711, 0.0385, 0.6432], ["O", 0.4408, 0.8594, 0.7862], ["O", 0.9364, 0.438, 0.7939], ["O", 0.0993, 0.0488, 0.8873], ["O", 0.4224, 0.4658, 0.4894], ["O", 0.0777, 0.1083, 0.7531], ["O", 0.4536, 0.308, 0.9614], ["O", 0.2852, 0.9374, 0.9647], ["O", 0.1034, 0.8201, 0.9059], ["O", 0.4416, 0.7994, 0.6626], ["Zr", 0.1368, 0.6451, 0.894], ["O", 0.3759, 0.4741, 0.7092], ["O", 0.6561, 0.915, 0.6981], ["O", 0.3526, 0.2447, 0.5913], ["O", 0.2508, 0.767, 0.5764], ["O", 0.7539, 0.0472, 0.549], ["O", 0.1583, 0.6325, 0.8283], ["Zr", 0.1066, 0.3988, 0.6893], ["O", 0.5048, 0.7612, 0.9448], ["O", 0.2629, 0.8388, 0.4872], ["O", 0.6243, 0.3637, 0.6931], ["O", 0.5909, 0.4013, 0.7838], ["O", 0.9492, 0.8551, 0.969], ["O", 0.1478, 0.387, 0.7554], ["La", 0.4677, 0.3717, 0.6503], ["Zr", 0.0811, 0.0127, 0.8131], ["Zr", 0.9688, 0.2534, 0.773], ["O", 0.2514, 0.0489, 0.5652], ["Zr", 0.0765, 0.5502, 0.7771], ["O", 0.0396, 0.8646, 0.5807], ["Zr", 0.3492, 0.3799, 0.5409], ["Zr", 0.2604, 0.9481, 0.9016]]}, "structure_after_r2scan": {"lattice_angstrom": [[11.106, 0.0, 0.0], [0.0, 11.106, 0.0], [0.0, 0.0, 30.879]], "sites_fractional": [["Si", 0.0338, 0.0138, 0.4542], ["Ge", 0.25, 0.2202, 0.4483], ["Si", 0.035, 0.5219, 0.4565], ["Ge", 0.2302, 0.7396, 0.442], ["Si", 0.5296, 0.0162, 0.451], ["Ge", 0.7363, 0.2343, 0.4433], ["Si", 0.5111, 0.5159, 0.4512], ["Ge", 0.718, 0.7269, 0.4541], ["Si", 0.1279, 0.3751, 0.4101], ["Ge", 0.3861, 0.112, 0.4033], ["Si", 0.1115, 0.8747, 0.402], ["Ge", 0.3833, 0.6263, 0.4042], ["Si", 0.6154, 0.3768, 0.4052], ["Ge", 0.8877, 0.1176, 0.4076], ["Si", 0.6199, 0.868, 0.4063], ["Ge", 0.8808, 0.6209, 0.4124], ["Si", 0.0062, 0.2502, 0.362], ["Ge", 0.2455, 0.9964, 0.3591], ["Si", 0.993, 0.7454, 0.3602], ["Ge", 0.2482, 0.4985, 0.3611], ["Si", 0.5016, 0.2488, 0.3594], ["Ge", 0.7496, 0.9968, 0.3617], ["Si", 0.5016, 0.7514, 0.3587], ["Ge", 0.7484, 0.5013, 0.3622], ["Si", 0.1223, 0.125, 0.3147], ["Ge", 0.3778, 0.375, 0.3147], ["Si", 0.1223, 0.625, 0.3147], ["Ge", 0.3778, 0.875, 0.3147], ["Si", 0.6223, 0.125, 0.3147], ["Ge", 0.8778, 0.375, 0.3147], ["Si", 0.6223, 0.625, 0.3147], ["Ge", 0.8778, 0.875, 0.3147], ["Si", 0.0027, 0.0, 0.2698], ["Ge", 0.2472, 0.25, 0.2698], ["Si", 0.0027, 0.5, 0.2698], ["Ge", 0.2472, 0.75, 0.2698], ["Si", 0.5027, 0.0, 0.2698], ["Ge", 0.7472, 0.25, 0.2698], ["Si", 0.5027, 0.5, 0.2698], ["Ge", 0.7472, 0.75, 0.2698], ["Si", 0.1223, 0.375, 0.2248], ["Ge", 0.3778, 0.125, 0.2248], ["Si", 0.1223, 0.875, 0.2248], ["Ge", 0.3778, 0.625, 0.2248], ["Si", 0.6223, 0.375, 0.2248], ["Ge", 0.8778, 0.125, 0.2248], ["Si", 0.6223, 0.875, 0.2248], ["Ge", 0.8778, 0.625, 0.2248], ["Si", 0.0027, 0.25, 0.1798], ["Ge", 0.2472, 0.0, 0.1798], ["Si", 0.0027, 0.75, 0.1798], ["Ge", 0.2472, 0.5, 0.1798], ["Si", 0.5027, 0.25, 0.1798], ["Ge", 0.7472, 0.0, 0.1798], ["Si", 0.5027, 0.75, 0.1798], ["Ge", 0.7472, 0.5, 0.1798], ["Si", 0.1223, 0.125, 0.1349], ["Ge", 0.3778, 0.375, 0.1349], ["Si", 0.1223, 0.625, 0.1349], ["Ge", 0.3778, 0.875, 0.1349], ["Si", 0.6223, 0.125, 0.1349], ["Ge", 0.8778, 0.375, 0.1349], ["Si", 0.6223, 0.625, 0.1349], ["Ge", 0.8778, 0.875, 0.1349], ["Si", 0.9957, 0.004, 0.0895], ["Ge", 0.2441, 0.2578, 0.0875], ["Si", 0.0048, 0.5008, 0.0878], ["Ge", 0.2511, 0.7489, 0.0901], ["Si", 0.4988, 0.9998, 0.0902], ["Ge", 0.7509, 0.248, 0.0885], ["Si", 0.498, 0.5022, 0.0883], ["Ge", 0.7456, 0.7534, 0.09], ["Si", 0.1212, 0.3819, 0.036], ["Ge", 0.3811, 0.1315, 0.0461], ["Si", 0.1191, 0.8738, 0.0499], ["Ge", 0.3804, 0.6338, 0.0394], ["Si", 0.6219, 0.3742, 0.046], ["Ge", 0.881, 0.1292, 0.0381], ["Si", 0.6144, 0.873, 0.0441], ["Ge", 0.8851, 0.6367, 0.0462], ["Si", 0.0307, 0.2285, 0.991], ["Ge", 0.2316, 0.0134, 0.0089], ["Si", 0.0138, 0.754, 0.0003], ["Ge", 0.2269, 0.5478, 0.989], ["Si", 0.5185, 0.238, 0.0011], ["Ge", 0.7173, 0.0193, 0.0007], ["Si", 0.536, 0.722, 0.9951], ["Ge", 0.7469, 0.513, 0.0068], ["O", 0.2916, 0.7467, 0.8741], ["O", 0.6164, 0.1398, 0.9844], ["Zr", 0.9309, 0.9188, 0.9081], ["O", 0.5391, 0.6917, 0.7281], ["Zr", 0.4046, 0.676, 0.6006], ["Zr", 0.7361, 0.4207, 0.8118], ["O", 0.8204, 0.465, 0.9586], ["O", 0.7646, 0.253, 0.7834], ["O", 0.0443, 0.5567, 0.7108], ["O", 0.2565, 0.6307, 0.6466], ["Zr", 0.168, 0.2108, 0.6071], ["Zr", 0.1464, 0.2366, 0.8837], ["O", 0.7863, 0.2721, 0.4952], ["Zr", 0.7512, 0.14, 0.8489], ["Zr", 0.8421, 0.729, 0.8338], ["O", 0.2586, 0.9542, 0.6926], ["Zr", 0.37, 0.6407, 0.6999], ["O", 0.7242, 0.9502, 0.9492], ["O", 0.4347, 0.21, 0.761], ["Zr", 0.7651, 0.9724, 0.7496], ["O", 0.4971, 0.7564, 0.5549], ["O", 0.136, 0.6254, 0.4668], ["Zr", 0.918, 0.999, 0.5694], ["O", 0.9361, 0.5961, 0.8769], ["O", 0.2955, 0.3267, 0.8526], ["O", 0.4215, 0.617, 0.8178], ["O", 0.993, 0.1548, 0.5774], ["O", 0.6762, 0.8435, 0.6116], ["O", 0.8601, 0.0063, 0.6319], ["Zr", 0.1801, 0.8973, 0.5379], ["Zr", 0.424, 0.112, 0.5494], ["O", 0.2985, 0.147, 0.9002], ["O", 0.5386, 0.0268, 0.5885], ["O", 0.2615, 0.6648, 0.7496], ["O", 0.648, 0.996, 0.8536], ["O", 0.5642, 0.2177, 0.8612], ["O", 0.8715, 0.0672, 0.7983], ["Zr", 0.5658, 0.7129, 0.7934], ["La", 0.4513, 0.0555, 0.8245], ["O", 0.7945, 0.3375, 0.8677], ["O", 0.7912, 0.8082, 0.8893], ["O", 0.5717, 0.7404, 0.863], ["Zr", 0.9008, 0.1856, 0.6536], ["O", 0.786, 0.1188, 0.7044], ["Zr", 0.6093, 0.2324, 0.7386], ["O", 0.0712, 0.1018, 0.6574], ["O", 0.6283, 0.1205, 0.4583], ["O", 0.9405, 0.6704, 0.7774], ["O", 0.0946, 0.6477, 0.9746], ["O", 0.7283, 0.8054, 0.5044], ["O", 0.1652, 0.3497, 0.5593], ["O", 0.2771, 0.5676, 0.9326], ["O", 0.527, 0.5885, 0.6446], ["O", 0.0132, 0.9585, 0.5037], ["O", 0.9899, 0.4712, 0.5025], ["Zr", 0.9877, 0.4248, 0.566], ["Zr", 0.4391, 0.6368, 0.8883], ["Zr", 0.6192, 0.8797, 0.5486], ["O", 0.4914, 0.4686, 0.8872], ["O", 0.6091, 0.0519, 0.7676], ["O", 0.331, 0.2211, 0.4996], ["Zr", 0.9359, 0.7153, 0.7131], ["O", 0.8197, 0.3778, 0.5719], ["La", 0.4468, 0.9627, 0.7129], ["O", 0.7131, 0.5985, 0.8144], ["O", 0.9603, 0.8708, 0.839], ["O", 0.5384, 0.2656, 0.547], ["O", 0.0929, 0.4263, 0.8927], ["O", 0.2496, 0.9582, 0.831], ["O", 0.1335, 0.8683, 0.7704], ["Zr", 0.6319, 0.7317, 0.6651], ["O", 0.4939, 0.9837, 0.5022], ["O", 0.1313, 0.1237, 0.9841], ["Zr", 0.7185, 0.2391, 0.5532], ["O", 0.6163, 0.6055, 0.4688], ["O", 0.2383, 0.3016, 0.6595], ["O", 0.9998, 0.271, 0.9413], ["O", 0.3902, 0.4997, 0.5825], ["La", 0.3695, 0.4011, 0.7836], ["O", 0.9624, 0.2884, 0.7087], ["Zr", 0.0928, 0.968, 0.7047], ["O", 0.9173, 0.8925, 0.7268], ["Zr", 0.6091, 0.8835, 0.9032], ["O", 0.8582, 0.0832, 0.8922], ["O", 0.7904, 0.6678, 0.6841], ["O", 0.7252, 0.8211, 0.7889], ["Zr", 0.9129, 0.4251, 0.9073], ["O", 0.638, 0.62, 0.9878], ["O", 0.1388, 0.1117, 0.4639], ["Zr", 0.437, 0.2978, 0.8956], ["O", 0.4403, 0.9481, 0.8913], ["O", 0.5425, 0.1177, 0.6779], ["O", 0.0202, 0.3324, 0.6303], ["O", 0.0581, 0.7947, 0.6718], ["O", 0.0613, 0.2054, 0.8273], ["O", 0.7365, 0.1973, 0.6204], ["Zr", 0.1114, 0.714, 0.6171], ["O", 0.0171, 0.5781, 0.5966], ["Zr", 0.2679, 0.7731, 0.8034], ["Zr", 0.6701, 0.0297, 0.6411], ["O", 0.4341, 0.8511, 0.7871], ["O", 0.9222, 0.4209, 0.7925], ["O", 0.0913, 0.0372, 0.8864], ["O", 0.4229, 0.4626, 0.4883], ["O", 0.0679, 0.0938, 0.7534], ["O", 0.4506, 0.3, 0.9608], ["O", 0.2767, 0.9294, 0.9638], ["O", 0.093, 0.8072, 0.9044], ["O", 0.4422, 0.7914, 0.6568], ["Zr", 0.1297, 0.6341, 0.8931], ["O", 0.372, 0.4664, 0.7082], ["O", 0.6583, 0.9033, 0.6949], ["O", 0.3505, 0.2416, 0.59], ["O", 0.2485, 0.7621, 0.5758], ["O", 0.7531, 0.0424, 0.5488], ["O", 0.1548, 0.6176, 0.8267], ["Zr", 0.1065, 0.3892, 0.6899], ["O", 0.5003, 0.7539, 0.9447], ["O", 0.2615, 0.8356, 0.4869], ["O", 0.6183, 0.348, 0.6928], ["O", 0.5829, 0.3936, 0.7818], ["O", 0.9463, 0.8493, 0.9696], ["O", 0.1467, 0.3801, 0.7557], ["La", 0.4653, 0.3658, 0.6487], ["Zr", 0.0689, 0.9989, 0.8138], ["Zr", 0.9549, 0.2344, 0.7722], ["O", 0.2515, 0.0439, 0.5652], ["Zr", 0.0615, 0.5324, 0.7791], ["O", 0.0377, 0.8568, 0.5796], ["Zr", 0.3479, 0.3772, 0.5397], ["Zr", 0.2525, 0.9371, 0.901]]}, "definitions": "The barrier for holes is the channel's valence edge less the insulator's, and that for electrons is the insulator's conduction edge less the channel's. By our own rule, the glass's valence edge passes over one filled level for every 20 anions, which in oxides usually puts it 0.2 to 0.7 eV under the highest, and with nitrogen can put it further. Its conduction edge passes over up to as many empty levels that are spread over fewer than ten atoms.", "run_times": ["r²SCAN and HSE06 on the channel's crystal in our DFT code (8 atoms): 40 s on 16 vCPUs (AMD EPYC).", "melt, quench and vibrations of the glass with PET-MAD, 6 runs (103 atoms): 1,222 to 3,414 s each on 4 vCPUs (AMD EPYC, Intel Xeon).", "r²SCAN relaxation of the glass in our DFT code, 6 runs (103 atoms): 112 to 885 s each on 16 vCPUs (AMD EPYC, Intel Xeon).", "levels of the glass in our DFT code, once with HSE06 and twice with dielectric-dependent PBE0, 6 runs (103 atoms): 249 to 346 s each on 16 vCPUs (AMD EPYC, Intel Xeon).", "melt and quench of the insulator on the channel with PET-MAD, 10 runs (219 atoms): 599 to 1,039 s each on 16 vCPUs (AMD EPYC, Intel Xeon).", "r²SCAN relaxation of the stack in our DFT code, 10 runs (219 atoms): 155 to 654 s each on 16 vCPUs (Intel Xeon)."]}